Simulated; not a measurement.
{"material": "amorphous Sn₀.₇Ta₀.₃O₂.₁₅ on GaN", "family": "amorphous insulators on GaN and silicon carbide", "design": {"channel": "GaN", "host": "Sn", "guest": "Ta", "share": 0.3, "nitrogen": 0}, "what": "one cell of amorphous Sn₀.₇Ta₀.₃O₂.₁₅", "formula": "Sn23Ta10O71", "method": "Quenched from the melt with the learned potential PET-MAD, which also gave the vibrations, and relaxed with its cell in r²SCAN (our DFT code). The gap with vibrations is from one snapshot, so its difference from the gap at rest is noisy. A gap is at Γ. It passes over one filled level for every 20 anions, and up to as many empty ones that are spread over fewer than ten atoms. The optical permittivity is from r²SCAN in VASP.", "check_against_measurements": {"summary": "Barriers for holes were compared with 18 photoemission values from three groups, mostly of simple oxides on GaN. A change of insulator within one group's values was 0.63 eV off, against 1.03 eV for predicting no change, but among the metal oxides alone it was hardly better than predicting no change. Barriers for electrons failed the same check (1.6 eV off, no better than no change), and oxynitrides, the interface's own dipole and the other properties are unchecked.", "properties": {"barrier for holes": {"bar": "missed, with an error in a change of 0.63 eV, where 0.5 was allowed and predicting no change gives 1.03", "least_change_taken_as_resolved": "0.65 eV"}}, "failed": {"barrier for electrons": "an error in a change of 1.63 eV, against a bar of 0.50 and 1.60 for predicting no change"}}, "known_limit": "Against 12 measured cases on GaN and SiC, ten of this method's conduction edges were within about 0.8 eV, as often high as low. MgO's was about 3 eV too low, and that of an oxide of Al and Ti 1.5 eV too high. So a change in the barrier for electrons between insulators was no better than predicting none.", "caveats": ["By our own rule, a cell is partly crystallised if its cations' strongest Bragg peak is over half a perfect crystal's. Glassy ones have 0.15 to 0.4 of it, and some lie between.", "The hybrid's gaps of these glasses can miss those of real films by about 2 eV either way. Silica's is 9.9 eV against a measured 8.9 (Afanas'ev and Stesmans, 2000), and MgO's barriers on GaN are 2.3 eV for holes and 0.1 for electrons, against a measured 1.2 and 2.8 (Supardan and colleagues, 2019)."], "quench_ps": 15.0, "partly_crystallised": false, "density_g_cm3": 6.769, "optical_permittivity_zz": 4.015, "gap_ev": {"r2scan": 2.548, "hse06": 3.587, "dielectric_dependent_pbe0": 4.323, "dielectric_dependent_pbe0_with_vibrations": 4.003}, "cations": {"Sn": {"anions_around": 5.783, "median_bond_angstrom": 2.067}, "Ta": {"anions_around": 6.0, "median_bond_angstrom": 1.988}}, "largest_force_left_ev_angstrom": 0.038, "structure_from_learned_potential": {"lattice_angstrom": [[11.178, 0.0, 0.0], [0.0, 11.178, 0.0], [0.0, 0.0, 11.178]], "sites_fractional": [["Sn", 0.0437, 0.4927, 0.1015], ["Sn", 0.9987, 0.1921, 0.2092], ["O", 0.8448, 0.6261, 0.5934], ["O", 0.0476, 0.0177, 0.4542], ["O", 0.8368, 0.2555, 0.1394], ["O", 0.8894, 0.1519, 0.5607], ["O", 0.9442, 0.2949, 0.3552], ["Ta", 0.6288, 0.7799, 0.3519], ["O", 0.6648, 0.1058, 0.3425], ["O", 0.8478, 0.2214, 0.8946], ["Sn", 0.0283, 0.9966, 0.6276], ["O", 0.2708, 0.8269, 0.736], ["O", 0.6731, 0.3498, 0.2653], ["Ta", 0.6968, 0.1886, 0.1884], ["Sn", 0.8559, 0.9023, 0.1929], ["Sn", 0.0929, 0.7027, 0.2661], ["O", 0.5895, 0.2125, 0.0688], ["O", 0.9935, 0.533, 0.2936], ["O", 0.5523, 0.8726, 0.2049], ["O", 0.4518, 0.3811, 0.9295], ["O", 0.1901, 0.0573, 0.6781], ["Sn", 0.8525, 0.3935, 0.8674], ["Sn", 0.3132, 0.7748, 0.9082], ["O", 0.993, 0.0169, 0.8053], ["Ta", 0.9553, 0.3151, 0.5501], ["O", 0.5025, 0.9135, 0.7006], ["O", 0.492, 0.668, 0.2959], ["Ta", 0.6194, 0.049, 0.7408], ["O", 0.7309, 0.0178, 0.0977], ["O", 0.4127, 0.8737, 0.0291], ["O", 0.1808, 0.8746, 0.9783], ["O", 0.2326, 0.4682, 0.9948], ["O", 0.2558, 0.8789, 0.5032], ["O", 0.9912, 0.0971, 0.0551], ["Sn", 0.3366, 0.9621, 0.644], ["O", 0.0459, 0.8061, 0.6387], ["Sn", 0.504, 0.0768, 0.4267], ["Ta", 0.8928, 0.0616, 0.9281], ["O", 0.7076, 0.5745, 0.3414], ["O", 0.8779, 0.0672, 0.2793], ["O", 0.905, 0.3754, 0.6991], ["O", 0.5749, 0.5443, 0.6705], ["Ta", 0.8623, 0.7644, 0.6798], ["Sn", 0.4649, 0.1985, 0.9343], ["O", 0.3445, 0.0419, 0.3235], ["O", 0.1557, 0.1069, 0.2429], ["O", 0.7542, 0.7478, 0.19], ["Sn", 0.1604, 0.4967, 0.8294], ["O", 0.5835, 0.2024, 0.7825], ["O", 0.2248, 0.553, 0.6714], ["O", 0.3562, 0.6543, 0.0595], ["O", 0.215, 0.3142, 0.3292], ["O", 0.3585, 0.3443, 0.639], ["Sn", 0.205, 0.7207, 0.5929], ["O", 0.1048, 0.2417, 0.5911], ["Sn", 0.8012, 0.0369, 0.4561], ["Ta", 0.2493, 0.2317, 0.6937], ["O", 0.1677, 0.3235, 0.8034], ["O", 0.7531, 0.0058, 0.8254], ["O", 0.7028, 0.7825, 0.7229], ["Sn", 0.0364, 0.7829, 0.949], ["O", 0.3495, 0.1903, 0.0815], ["O", 0.919, 0.7234, 0.8318], ["Sn", 0.4099, 0.5027, 0.5847], ["O", 0.7725, 0.8802, 0.3651], ["O", 0.8601, 0.9221, 0.5952], ["O", 0.0799, 0.3274, 0.1301], ["O", 0.6577, 0.7584, 0.965], ["O", 0.3945, 0.6849, 0.5816], ["Sn", 0.3982, 0.7774, 0.1831], ["Ta", 0.3162, 0.2032, 0.243], ["Sn", 0.1797, 0.9619, 0.3519], ["O", 0.6281, 0.7116, 0.5095], ["O", 0.9037, 0.8896, 0.0141], ["O", 0.1913, 0.5542, 0.2193], ["O", 0.0248, 0.6741, 0.0945], ["O", 0.7369, 0.5176, 0.8989], ["O", 0.1376, 0.659, 0.4356], ["O", 0.0598, 0.4443, 0.5048], ["O", 0.5344, 0.8976, 0.4251], ["O", 0.8458, 0.4966, 0.1215], ["O", 0.4002, 0.4079, 0.1964], ["Sn", 0.5369, 0.7268, 0.694], ["Sn", 0.6952, 0.5406, 0.5304], ["Sn", 0.5951, 0.9083, 0.0289], ["Ta", 0.1653, 0.4684, 0.3771], ["O", 0.4, 0.1084, 0.5684], ["O", 0.4448, 0.6791, 0.8383], ["O", 0.3129, 0.5032, 0.4364], ["O", 0.8053, 0.4073, 0.483], ["O", 0.0171, 0.8616, 0.2698], ["O", 0.1618, 0.6674, 0.8766], ["Sn", 0.7224, 0.6173, 0.051], ["Sn", 0.5457, 0.4831, 0.2854], ["O", 0.6508, 0.0649, 0.5683], ["O", 0.5696, 0.5358, 0.1079], ["Sn", 0.8348, 0.4386, 0.3], ["O", 0.5416, 0.4548, 0.4624], ["Ta", 0.3942, 0.4827, 0.046], ["O", 0.5365, 0.0269, 0.9101], ["O", 0.2422, 0.816, 0.2561], ["O", 0.3433, 0.1496, 0.8121], ["O", 0.4629, 0.2233, 0.3254], ["O", 0.0024, 0.4771, 0.9203]]}, "structure_after_r2scan": {"lattice_angstrom": [[11.149, 0.282, 0.026], [0.282, 11.273, -0.354], [0.026, -0.354, 11.097]], "sites_fractional": [["Sn", 0.0523, 0.4942, 0.0927], ["Sn", 0.9942, 0.187, 0.1902], ["O", 0.8308, 0.6405, 0.616], ["O", 0.0224, 0.0143, 0.4638], ["O", 0.8289, 0.1889, 0.0898], ["O", 0.8722, 0.1867, 0.5444], ["O", 0.9448, 0.2992, 0.334], ["Ta", 0.6373, 0.7738, 0.3485], ["O", 0.6608, 0.1165, 0.3563], ["O", 0.9039, 0.2216, 0.8584], ["Sn", 0.0409, 0.9704, 0.633], ["O", 0.2586, 0.8442, 0.749], ["O", 0.6905, 0.346, 0.2526], ["Ta", 0.6937, 0.1704, 0.1888], ["Sn", 0.8461, 0.8983, 0.2009], ["Sn", 0.0911, 0.7019, 0.2672], ["O", 0.577, 0.1937, 0.0787], ["O", 0.9979, 0.5412, 0.2869], ["O", 0.5584, 0.8287, 0.1999], ["O", 0.4434, 0.3648, 0.9377], ["O", 0.1641, 0.0807, 0.6898], ["Sn", 0.8731, 0.392, 0.855], ["Sn", 0.309, 0.7849, 0.9174], ["O", 0.9996, 0.9677, 0.8149], ["Ta", 0.9641, 0.322, 0.5329], ["O", 0.4932, 0.9256, 0.6793], ["O", 0.4857, 0.6604, 0.31], ["Ta", 0.6347, 0.0273, 0.7469], ["O", 0.6937, 0.9931, 0.1322], ["O", 0.4033, 0.8773, 0.052], ["O", 0.1756, 0.8735, 0.0076], ["O", 0.2268, 0.4696, 0.9925], ["O", 0.2242, 0.8963, 0.5291], ["O", 0.0409, 0.0953, 0.0364], ["Sn", 0.3239, 0.9866, 0.6796], ["O", 0.0381, 0.7885, 0.6372], ["Sn", 0.5015, 0.0733, 0.4371], ["Ta", 0.9174, 0.0737, 0.9287], ["O", 0.7077, 0.5788, 0.3407], ["O", 0.8688, 0.0716, 0.2735], ["O", 0.9256, 0.3922, 0.6856], ["O", 0.5749, 0.5605, 0.674], ["Ta", 0.8588, 0.7815, 0.6953], ["Sn", 0.4584, 0.1813, 0.9359], ["O", 0.3344, 0.0249, 0.326], ["O", 0.1425, 0.1041, 0.2588], ["O", 0.7678, 0.736, 0.2002], ["Sn", 0.1645, 0.5069, 0.8244], ["O", 0.5768, 0.1789, 0.7917], ["O", 0.2406, 0.5611, 0.6733], ["O", 0.3625, 0.6521, 0.0509], ["O", 0.2095, 0.3184, 0.296], ["O", 0.3727, 0.3468, 0.6386], ["Sn", 0.2117, 0.7255, 0.5959], ["O", 0.1264, 0.2509, 0.5536], ["Sn", 0.8056, 0.0452, 0.4616], ["Ta", 0.2542, 0.2398, 0.6681], ["O", 0.1706, 0.3365, 0.7832], ["O", 0.7636, 0.0262, 0.8534], ["O", 0.6917, 0.8298, 0.732], ["Sn", 0.0319, 0.7938, 0.9587], ["O", 0.3412, 0.1713, 0.0804], ["O", 0.9116, 0.733, 0.8425], ["Sn", 0.416, 0.5043, 0.587], ["O", 0.7706, 0.8845, 0.3746], ["O", 0.8596, 0.9394, 0.6123], ["O", 0.0448, 0.3262, 0.1043], ["O", 0.6772, 0.7493, 0.9662], ["O", 0.3932, 0.6885, 0.5762], ["Sn", 0.3951, 0.7666, 0.1936], ["Ta", 0.3052, 0.1797, 0.2432], ["Sn", 0.1671, 0.9615, 0.3609], ["O", 0.6294, 0.7189, 0.5145], ["O", 0.9036, 0.9119, 0.031], ["O", 0.1995, 0.5527, 0.2124], ["O", 0.0257, 0.6767, 0.0936], ["O", 0.7377, 0.4998, 0.893], ["O", 0.1507, 0.6594, 0.4333], ["O", 0.0631, 0.4534, 0.4907], ["O", 0.534, 0.8974, 0.4182], ["O", 0.8491, 0.4909, 0.1141], ["O", 0.4107, 0.4096, 0.1998], ["Sn", 0.5348, 0.7466, 0.6832], ["Sn", 0.6968, 0.5487, 0.5338], ["Sn", 0.5839, 0.8906, 0.029], ["Ta", 0.1742, 0.4731, 0.3706], ["O", 0.3704, 0.1094, 0.5621], ["O", 0.4597, 0.7234, 0.8405], ["O", 0.3217, 0.4839, 0.4373], ["O", 0.8204, 0.4278, 0.4748], ["O", 0.0121, 0.8613, 0.2776], ["O", 0.1633, 0.6781, 0.8741], ["Sn", 0.7218, 0.6054, 0.0486], ["Sn", 0.5529, 0.4822, 0.285], ["O", 0.6486, 0.0615, 0.5753], ["O", 0.5709, 0.532, 0.1069], ["Sn", 0.8432, 0.4473, 0.2911], ["O", 0.5544, 0.4551, 0.463], ["Ta", 0.3901, 0.4781, 0.0541], ["O", 0.5304, 0.002, 0.905], ["O", 0.2379, 0.808, 0.2686], ["O", 0.3399, 0.1412, 0.8002], ["O", 0.4453, 0.2079, 0.3321], ["O", 0.0052, 0.494, 0.9112]]}, "run_times": ["r²SCAN and HSE06 on the channel's crystal in our DFT code (4 atoms): 11 s on 16 vCPUs (Intel Xeon).", "melt, quench and vibrations of the glass with PET-MAD, 6 runs (104 atoms): 1,802 to 2,399 s each on 4 vCPUs (AMD EPYC).", "r²SCAN relaxation of the glass in our DFT code, 6 runs (104 atoms): 273 to 554 s each on 16 vCPUs (Intel Xeon).", "levels of the glass in our DFT code, once with HSE06 and twice with dielectric-dependent PBE0, 6 runs (104 atoms): 422 to 854 s each on 16 vCPUs (Intel Xeon).", "melt and quench of the insulator on the channel with PET-MAD, 10 runs (284 atoms): 548 to 3,017 s each on 16 vCPUs (AMD EPYC, Intel Xeon).", "r²SCAN relaxation of the stack in our DFT code, 10 runs (374 atoms): 491 to 1,434 s each on 16 vCPUs (Intel Xeon)."]}